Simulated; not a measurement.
{"formula": "Na2PuSe3", "space_group": "C2/m", "property": "relaxed structure and formation energy", "method": {"name": "r²SCAN+rVV10", "program": "dft", "known_error": "On compounds of Pa to Cm in our tests, with or without rVV10, it missed over 50 measured formation enthalpies by 0.07 to 0.08 eV per atom and 147 volumes by 2.2% on average."}, "notes": ["A learned potential took the relaxation's first steps, and DFT finished it. No distortion of lower symmetry was looked for, except any that an order of spins or orbitals brings, so the crystal may be unstable against one.", "The values with spin–orbit coupling rest on a further run, with no atom moved and the spins started along c. All the others leave it out. With Pa to Cm we haven't tested the coupling's effect on the formation energy against measurement, and it can differ much between functionals and between programs.", "The hull is built from a list of measured and predicted phases of these elements, in the same method. Most of those were relaxed by a learned potential and then loosely by DFT, which in a few left the potential's cell as it was.", "In our tests the cohesive energies of Th to Cm missed by up to 1 eV per atom.", "The density takes Pu's mass number as 244.", "A label such as Na1 counts that element's sites, in the structure's order.", "The formation energy is relative to bcc Na, distorted δ-Pu (not its usual form, antiferromagnetic in r²SCAN+rVV10, unlike the real metal) and trigonal Se.", "Our list of phases has no other structure of this formula, so none was compared.", "A partly filled 5f shell has several states in r²SCAN, and a calculation can end in one that is up to 0.1 eV per atom above the lowest, with another gap and another ranking of the magnetic orders.", "The moments on plutonium are the spins alone, without the orbital moment, which opposes the spin and is usually as large or larger. The real moments on plutonium, and their order, may be quite different, or they may vanish. With five 5f electrons plutonium's real moment is about 1 μB at most, and with six it is zero, so a larger spin here doesn't mean a larger real moment.", "Plutonium has no stable isotope, so this crystal is radioactive.", "With spin–orbit coupling a gap in r²SCAN+rVV10 is usually too narrow, so it needn't be nearer the real one than the gap without.", "r²SCAN+rVV10 can choose the wrong magnetic order, or give one to a crystal that really has none."], "caution": "Some of these results are doubtful; see the notes after them.", "structure": {"cell": {"a": 7.183, "b": 12.602, "c": 7.195, "beta": 109.87}, "sites": [["Na", "2a", 0, 0, 0], ["Na", "2d", 0, 0.5, 0.5], ["Na", "4g", 0, 0.3403, 0], ["Pu", "4h", 0, 0.167, 0.5], ["Se", "4i", 0.226, 0, 0.7333], ["Se", "8j", 0.2461, 0.1767, 0.2671]], "relaxed_in": "r²SCAN+rVV10", "before_relaxation": {"source": "a calculated one from the Alexandria database", "space_group": "C2/m", "cell": {"a": 7.274, "b": 12.606, "c": 7.302, "beta": 109.53}, "sites": [["Na", "2a", 0, 0, 0], ["Na", "2d", 0, 0.5, 0.5], ["Na", "4g", 0, 0.3401, 0], ["Pu", "4h", 0, 0.167, 0.5], ["Se", "4i", 0.2228, 0, 0.7299], ["Se", "8j", 0.2456, 0.1776, 0.2715]]}}, "values": {"formation_energy_eV_per_atom": -1.537, "energy_above_hull_meV_per_atom": 0, "cohesive_energy_eV_per_atom": 3.88, "band_gap_eV": 0.5, "gap_is_direct": false, "least_direct_gap_eV": 0.56, "density_g_per_cm3": 5.71, "volume_Å3_per_atom": 25.52, "magnetic_order": "antiferromagnetic", "kind_of_order_is_decided_in_this_method": false, "net_moment_μB_per_formula_unit": 0.0, "formation_energy_with_spin_orbit_eV_per_atom": -1.55, "band_gap_with_spin_orbit_eV": 0.38, "dimensions_of_bonding": 3, "is_polar": false, "nearest_neighbours_Å": {"Pu–Se": 2.82, "Na–Se": 2.9}, "neighbours": {"Na1": "6 Se (2 at 2.90 and 4 at 3.08 Å) [NaSe₆ octahedron, angles 85 to 95°]", "Na2": "6 Se (2 at 2.99 and 4 at 3.00 Å) [NaSe₆ octahedron, angles 84 to 96°]", "Na3": "6 Se (2 at 2.96, 2 at 3.01 and 2 at 3.07 Å) [NaSe₆ octahedron, angles 84 to 96°]", "Pu": "6 Se (4 at 2.82 and 2 at 2.83 Å) [PuSe₆ octahedron, angles 84 to 92°]", "Se1": "2 Pu at 2.83 Å and 4 Na (1 at 2.90, 1 at 2.99 and 2 at 3.01 Å)", "Se2": "2 Pu at 2.82 Å and 4 Na at 2.96 to 3.08 Å"}, "lowest_mixture_of_other_formulas": [{"formula": "NaPuSe2", "space_group": "R-3m", "share_of_atoms": 0.667, "formation_energy_eV_per_atom": -1.763, "structure_is_by_analogy": true}, {"formula": "Na2Se2", "space_group": "P6_3/mmc", "share_of_atoms": 0.333, "formation_energy_eV_per_atom": -0.987, "structure_is_from": "the Materials Project"}], "energy_above_that_mixture_meV_per_atom": -33}, "notes_on_the_results": {"notes": ["Through their 6 Se, Na1 and Na3 each share edges with 8 Na and 4 Pu, and corners with 2 Na (Na–Se–Na 173 to 174°) and 4 Pu. Through its 6 Se, Na2 shares edges with 6 Na and 6 Pu, and corners with 6 Na (Na–Se–Na 173 to 174°). Through its 6 Se, Pu shares edges with 9 Na and 3 Pu, and corners with 6 Na.", "The relaxed crystal is itself among the listed phases, one from Alexandria.", "The magnetic order is undecided, since the lowest states are too close to rank with confidence.", "The gap depends on the order: in r²SCAN+rVV10 and on the same k-points, another state, with a net moment of 4.0 μB per formula unit, has a gap that is 0.08 eV narrower.", "Its gap is called direct or indirect in the zone of the magnetic cell, which is twice as large as the crystal's primitive cell and folds its bands. r²SCAN puts the filled 5f levels of plutonium too high and the empty ones too low, so the real gap may be much wider than r²SCAN's.", "Spin–orbit coupling changes the gap by at most a third, and on average narrows the direct gaps by under a third of the least one, so the bands are taken not to be inverted by it. Its band edges weren't searched for again with spin–orbit coupling, so its gap with that may be too wide."]}, "run_times": {"relaxation_and_ground_state": ["The learned potential PET-OMat, first guess at the structure, which DFT may not use (12 atoms): 7 s on 4 vCPUs (Intel Xeon).", "r²SCAN+rVV10 single point, 5 runs (12 atoms, spin-polarised): from 1.7 min (40 k-points, light settings) to 3.3 min (48 k-points, light settings) on 4 vCPUs (Intel Xeon), summing to 11 min.", "r²SCAN+rVV10 single point, 16 runs (spin-polarised): from 35 s (24 atoms, 20 k-points, light settings) to 8.8 min (24 atoms, 80 k-points) on 16 vCPUs, summing to 31 min.", "r²SCAN+rVV10 relaxation (12 atoms, 63 k-points, spin-polarised, 6 steps): 2.3 min on 16 vCPUs (AMD EPYC).", "r²SCAN+rVV10 single point with band energies, 3 runs (24 atoms, spin-polarised): from 81 s (24 k-points, bands at 10 k-points) to 8.8 min (80 k-points, bands at 108 k-points) on 16 vCPUs, summing to 17 min.", "r²SCAN+rVV10+SOC single point with band energies (24 atoms, 24 k-points, bands at 10 k-points): 10 min on 16 vCPUs (AMD EPYC).", "Together these used 17 vCPU-hours."]}}